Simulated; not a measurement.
{"formula": "CoAuS2", "space_group": "R-3m", "property": "lattice thermal conductivity", "of": {"temperature_K": 600}, "method": {"name": "the phonons' Boltzmann equation with three-phonon, four-phonon and isotope scattering, and wave-like tunnelling between branches, on forces from r²SCAN", "program": "The DFT code, phono3py 4.13 and FourPhonon 1.3, with our own scripts for the force constants", "known_error": "In our test of r²SCAN near 300 K on 7 crystals with such strongly damped phonons, it was typically a factor of 1.4 from the measured value, and mostly too low."}, "notes": ["The conductivity is a mean over directions, for the perfect lattice as it is at 0 K, whether or not that survives to this temperature.", "The force constants were fitted to the forces in 108 randomly displaced supercells, with Born charges found by perturbation theory with r²SCAN.", "The strongest bonds set the cubic forces' share, which says little of a loosely held atom.", "The carriers' medians are weighted by the heat that each mode carries, and that of the free path needn't be the product of the other two. These medians follow whichever modes still carry the heat, so more scattering can raise them.", "Branches are counted from the lowest at each wavevector.", "The phonons' mesh has 3,969 wavevectors, and a listed mode's share of the heat is that of all its equivalent wavevectors together. The modes nearest Γ also stand for the longer waves that the mesh misses, so their shares, and those of the lowest frequencies, depend on the mesh. The four-phonon rates are sampled at random, so the lifetime and share of a mode that is scattered mostly that way can be far off.", "Tunnelling between branches is in the conductivity, and is left out of the shares of the heat and of the medians.", "The grains' walls are taken to scatter every phonon. The values by axis within one grain include tunnelling.", "The crystal is taken as perfectly ordered, and any mixing of its elements on one kind of site, as in a solid solution, would usually lower the conductivity, and greatly if their masses differ widely.", "Wavevectors q are in the reciprocal axes of the conventional cell.", "The values leave out spin–orbit coupling.", "The remaining notes are on the crystal's structure and ground state.", "With spin–orbit coupling a gap in r²SCAN is usually too narrow, so it needn't be nearer the real one than the gap without."], "caution": "Some of these results are doubtful; see the notes after them.", "values": {"conductivity_W_per_m_K": 14, "conductivity_by_axis_W_per_m_K": {"a": 15, "b": 15, "c": 11}, "isotopically_pure_conductivity_W_per_m_K": 14, "conductivity_in_100_nm_grains_W_per_m_K": 9.4, "conductivity_by_axis_within_one_100_nm_grain_W_per_m_K": {"a": 11, "b": 11, "c": 6.3}, "frequency_below_which_heat_is_carried_in_100_nm_grains_cm-1": {"50%": 146, "90%": 252}, "percent_of_heat_by_the_lowest_three_branches_in_100_nm_grains": 28, "lattice_thermal_diffusivity_mm2_per_s": 5.9, "isochoric_heat_capacity_MJ_per_m3_K": 2.36, "heat_carriers": {"median_free_path_nm": 30, "median_speed_km_per_s": 3.3, "median_lifetime_ps": 8.4, "percent_of_heat_capacity_that_carries_half_the_heat": 3.4}, "frequency_below_which_heat_is_carried_cm-1": {"50%": 115, "90%": 236}, "percent_of_heat_by_frequency_cm-1": {"0 to 50": 23, "50 to 100": 22, "100 to 150": 18, "150 to 200": 19, "200 to 250": 11, "250 to 300": 4, "over 300": 4}, "percent_of_heat_by_branch": {"1": 11, "2": 8, "3": 23, "4": 27, "5": 19, "6": 8, "7 to 12": 4}, "modes_that_carry_the_most_heat": [{"branch": 1, "at": "q = (1/21, 0, 0)", "equivalent_wavevectors": 6, "frequency_cm-1": 10, "speed_km_per_s": 1.9, "lifetime_ps": 610, "percent_of_heat": 2.6}, {"branch": 2, "at": "q = (1/21, 0, 0)", "equivalent_wavevectors": 6, "frequency_cm-1": 15, "speed_km_per_s": 2.5, "lifetime_ps": 290, "percent_of_heat": 2.2}, {"branch": 3, "at": "q = (0, 0, 1/3)", "equivalent_wavevectors": 2, "frequency_cm-1": 36, "speed_km_per_s": 6.6, "lifetime_ps": 75, "percent_of_heat": 1.4}, {"branch": 1, "at": "q = (1/21, 1/21, 0)", "equivalent_wavevectors": 6, "frequency_cm-1": 17, "speed_km_per_s": 2.0, "lifetime_ps": 360, "percent_of_heat": 1.3}, {"branch": 3, "at": "q = (0, 1/21, 1/3)", "equivalent_wavevectors": 6, "frequency_cm-1": 40, "speed_km_per_s": 5.9, "lifetime_ps": 33, "percent_of_heat": 1.2}, {"branch": 1, "at": "q = (0, 1/21, 1/3)", "equivalent_wavevectors": 6, "frequency_cm-1": 17, "speed_km_per_s": 2.3, "lifetime_ps": 210, "percent_of_heat": 1.2}, {"branch": 2, "at": "q = (0, 0, 1/3)", "equivalent_wavevectors": 2, "frequency_cm-1": 10, "speed_km_per_s": 1.9, "lifetime_ps": 620, "percent_of_heat": 1.0}, {"branch": 1, "at": "q = (0, 0, 1/3)", "equivalent_wavevectors": 2, "frequency_cm-1": 10, "speed_km_per_s": 1.9, "lifetime_ps": 620, "percent_of_heat": 1.0}], "heat_capacity_weighted_anharmonic_linewidth_percent_of_frequency": 5.6, "that_linewidth_without_four_phonon_scattering_percent": 0.7, "cubic_forces_at_classical_thermal_displacements_percent_of_harmonic": 19, "four_phonon_percent_of_heat_carrying_phonons_scattering": 24, "tunnelling_percent_of_conductivity": 1}, "structure": {"cell": {"a": 3.358, "c": 20.705}, "sites": [["Co", "3a", 0, 0, 0], ["Au", "3b", 0, 0, 0.5], ["S", "6c", 0, 0, 0.3883]], "relaxed_in": "r²SCAN", "starting_structure": "a calculated one from the Open Quantum Materials Database"}, "ground_state": {"method": "r²SCAN", "program": "dft", "energy_above_hull_meV_per_atom": 0, "magnetic_order": "none"}, "notes_on_the_results": {"notes": ["The conductivity would be 70% higher without four-phonon scattering, and 2% lower in the relaxation-time approximation. The rise without four-phonon scattering is more than those collisions' share suggests, partly since it rests on modes with little other scattering, which are sampled coarsely.", "Our own correction for the longest sound waves, which phono3py's mesh samples poorly, gives 6% of the conductivity.", "By the fitted force constants, the lowest optical mode at Γ is 93 cm⁻¹, moving the atoms mostly perpendicular to c, with 38% of its kinetic energy on Au, 35% on Co and 26% on S; and the lowest mode of the waves that double the cell, at q = (0, 1/2, 1), is 38 cm⁻¹, moving the atoms mostly perpendicular to c, with 99% of its kinetic energy on Au. Under 40 cm⁻¹ the fit can be off by tens of cm⁻¹, and can hide a weak instability. A mode can be low because its atoms are heavy, so these shares needn't show which atom is held most loosely.", "At 600 K its phonons are strongly damped. Heat then also shifts their frequencies, which is left out, and can change the value by a third or more.", "A separate calculation of its harmonic spectrum, by frozen waves, found no imaginary mode at its own wavevectors.", "The remaining notes are on the crystal's structure and ground state.", "At its size, the gap in r²SCAN is typically 20 to 40% too narrow, by our tests, and can be under half the real one."]}, "run_times": {"this_property": ["Drawing of randomly displaced supercells: 1 s on 4 vCPUs (AMD EPYC).", "r²SCAN single point, 108 runs: from 6 s (16 atoms, 18 k-points) to 39 s (28 atoms, 20 k-points) on 4 vCPUs (AMD EPYC), summing to 27 min.", "r²SCAN single point, 4 runs (32 atoms): from 13 s (24 k-points) to 22 s (36 k-points) on 16 vCPUs (AMD EPYC), summing to 73 s.", "r²SCAN DFPT permittivity and Born charges with their ground state (4 atoms, 432 k-points, further k-points of its own for the field's response): 23 s on 4 vCPUs (AMD EPYC).", "phono3py and FourPhonon, phonon Boltzmann transport with three-phonon scattering and randomly sampled four-phonon processes, after a fit of force constants to given forces (4 atoms, 3,969 three-phonon q-points): 4.7 min on 16 vCPUs (Intel Xeon).", "Together these used 3.4 vCPU-hours."]}}